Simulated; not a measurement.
{"material": "amorphous Si₀.₇Zr₀.₃O₂ on Ge", "family": "amorphous insulators on silicon, germanium and other cubic channels", "design": {"channel": "Ge", "host": "Si", "guest": "Zr", "share": 0.3, "nitrogen": 0}, "what": "one cell of amorphous Si₀.₇Zr₀.₃O₂", "formula": "Zr11O74Si26", "method": "Quenched from the melt with the learned potential PET-MAD, which also gave the vibrations, and relaxed with its cell in r²SCAN (our DFT code). The gap with vibrations is from one snapshot, so its difference from the gap at rest is noisy. A gap is at Γ. It passes over one filled level for every 20 anions, and up to as many empty ones that are spread over fewer than ten atoms. The optical permittivity is from r²SCAN in VASP.", "check_against_measurements": {"summary": "This method failed its check, against internal photoemission from one group on 12 channels and photoemission from seven groups on silicon. Between channels, a change in the insulator's conduction edge over the channel's valence edge was 0.68 eV off (root mean square), where 0.5 was allowed and predicting no change gives 0.70. A change of insulator was 0.69 eV off for electrons, against 0.64, and 0.87 for holes, against 0.92. Without silica, both were about twice as far off as predicting no change. Against internal photoemission, the conduction edges of insulators other than silica lay 0.5 eV too low on silicon, on average, and 0.5 eV too high on germanium. Barriers for holes were 0.7 eV too high on average, and Al₂O₃'s and HfO₂'s on silicon 0.9 to 2.3 eV too high. Nine of the alloy channels weren't compared, SiGe among them. The channel's gap, which the barrier for electrons subtracts, is unchecked, as are the density, the permittivity and the bonds.", "properties": {}}, "caveats": ["By our own rule, a cell is partly crystallised if its cations' strongest Bragg peak is over half a perfect crystal's. Glassy ones have 0.15 to 0.4 of it, and some lie between.", "The hybrid's gaps of these glasses can miss those of real films by about 2 eV either way. Silica's is 9.9 eV against a measured 8.9 (Afanas'ev and Stesmans, 2000)."], "quench_ps": 13.8, "partly_crystallised": false, "density_g_cm3": 2.778, "optical_permittivity_zz": 2.51, "gap_ev": {"r2scan": 4.976, "hse06": 6.13, "dielectric_dependent_pbe0": 8.403, "dielectric_dependent_pbe0_with_vibrations": 7.965}, "cations": {"Si": {"anions_around": 4.0, "median_bond_angstrom": 1.62}, "Zr": {"anions_around": 5.636, "median_bond_angstrom": 2.06}}, "largest_force_left_ev_angstrom": 0.035, "structure_from_learned_potential": {"lattice_angstrom": [[12.035, 0.0, 0.0], [0.0, 12.035, 0.0], [0.0, 0.0, 12.035]], "sites_fractional": [["O", 0.3346, 0.5682, 0.4683], ["O", 0.8825, 0.7489, 0.7219], ["O", 0.8723, 0.8002, 0.9396], ["Si", 0.9969, 0.0993, 0.1252], ["O", 0.5192, 0.1867, 0.0559], ["Zr", 0.581, 0.9107, 0.8359], ["Si", 0.5952, 0.2962, 0.0625], ["O", 0.2598, 0.6647, 0.272], ["O", 0.4077, 0.7385, 0.6169], ["O", 0.2748, 0.1794, 0.1805], ["O", 0.5401, 0.2132, 0.6181], ["O", 0.2623, 0.2499, 0.9579], ["O", 0.285, 0.8872, 0.2203], ["O", 0.8289, 0.7637, 0.3249], ["O", 0.5719, 0.5721, 0.5085], ["Zr", 0.7843, 0.6052, 0.0122], ["Si", 0.9962, 0.0356, 0.7009], ["Zr", 0.2276, 0.0533, 0.5369], ["O", 0.0594, 0.3178, 0.314], ["Zr", 0.3322, 0.0469, 0.2637], ["O", 0.92, 0.6931, 0.1228], ["Si", 0.4012, 0.8378, 0.5324], ["Si", 0.9243, 0.816, 0.0642], ["Si", 0.9462, 0.8121, 0.8191], ["O", 0.2259, 0.4524, 0.3218], ["O", 0.2417, 0.1812, 0.6374], ["O", 0.4816, 0.0287, 0.1941], ["O", 0.4228, 0.5225, 0.2654], ["Si", 0.4951, 0.0522, 0.0619], ["O", 0.0782, 0.8132, 0.2914], ["O", 0.0351, 0.1425, 0.7823], ["O", 0.065, 0.3538, 0.8953], ["Si", 0.6055, 0.6389, 0.812], ["O", 0.0642, 0.0044, 0.191], ["O", 0.1803, 0.0121, 0.3713], ["O", 0.4089, 0.18, 0.7983], ["Zr", 0.4437, 0.5747, 0.6042], ["O", 0.8649, 0.9001, 0.1468], ["Si", 0.2121, 0.2381, 0.0788], ["O", 0.4936, 0.5852, 0.7677], ["O", 0.6746, 0.0889, 0.4847], ["Si", 0.5457, 0.4953, 0.2188], ["O", 0.6841, 0.6623, 0.7028], ["O", 0.0654, 0.7518, 0.8481], ["O", 0.7164, 0.2719, 0.1203], ["Zr", 0.0854, 0.6884, 0.1888], ["Si", 0.316, 0.5496, 0.3408], ["Si", 0.0711, 0.9491, 0.3161], ["Si", 0.6865, 0.287, 0.8357], ["O", 0.9678, 0.9401, 0.7946], ["O", 0.1435, 0.6408, 0.0265], ["O", 0.2519, 0.8271, 0.9532], ["Zr", 0.8372, 0.0569, 0.4615], ["O", 0.8905, 0.0541, 0.6217], ["Si", 0.3197, 0.9399, 0.9134], ["Si", 0.8148, 0.3605, 0.1428], ["O", 0.5206, 0.8874, 0.4932], ["O", 0.3698, 0.0146, 0.0161], ["O", 0.8518, 0.3581, 0.2717], ["O", 0.6811, 0.5652, 0.8985], ["O", 0.4648, 0.4085, 0.6213], ["O", 0.6726, 0.8172, 0.1803], ["O", 0.4573, 0.7624, 0.2378], ["O", 0.6628, 0.3774, 0.5146], ["Si", 0.7511, 0.7059, 0.4199], ["Si", 0.5863, 0.7308, 0.2379], ["O", 0.2319, 0.0198, 0.8493], ["O", 0.7717, 0.5723, 0.4358], ["O", 0.7069, 0.8805, 0.7241], ["O", 0.9251, 0.3435, 0.0616], ["O", 0.9214, 0.0847, 0.0155], ["Zr", 0.5273, 0.0482, 0.517], ["O", 0.97, 0.9727, 0.3966], ["Si", 0.1271, 0.4099, 0.2461], ["Zr", 0.2448, 0.1742, 0.8037], ["O", 0.53, 0.022, 0.6929], ["O", 0.5955, 0.6134, 0.1674], ["O", 0.9, 0.2075, 0.4289], ["O", 0.0996, 0.9994, 0.6233], ["O", 0.6234, 0.4583, 0.3205], ["O", 0.6591, 0.3596, 0.727], ["O", 0.9307, 0.1675, 0.2188], ["Zr", 0.0388, 0.4628, 0.0068], ["O", 0.7681, 0.7738, 0.5347], ["O", 0.4179, 0.8978, 0.8369], ["Si", 0.9351, 0.2617, 0.3149], ["O", 0.0607, 0.8289, 0.0549], ["Si", 0.5805, 0.346, 0.6177], ["O", 0.92, 0.5509, 0.943], ["O", 0.5845, 0.9888, 0.9844], ["O", 0.3335, 0.8061, 0.4184], ["O", 0.7722, 0.4843, 0.1156], ["O", 0.1699, 0.3653, 0.1228], ["Si", 0.1384, 0.761, 0.9598], ["Si", 0.5217, 0.1479, 0.7381], ["Zr", 0.9589, 0.2176, 0.9148], ["Si", 0.66, 0.4936, 0.4456], ["O", 0.5345, 0.3969, 0.1292], ["Si", 0.3351, 0.7849, 0.2872], ["O", 0.6237, 0.3422, 0.9402], ["O", 0.6271, 0.718, 0.3647], ["O", 0.3859, 0.0887, 0.417], ["O", 0.6296, 0.165, 0.8163], ["O", 0.3365, 0.9449, 0.586], ["O", 0.5948, 0.7544, 0.8818], ["Si", 0.7801, 0.8697, 0.251], ["O", 0.8171, 0.2683, 0.8568], ["O", 0.0912, 0.1766, 0.0603], ["Si", 0.7567, 0.7701, 0.6696], ["O", 0.7596, 0.9731, 0.3268], ["O", 0.0564, 0.5187, 0.2017]]}, "structure_after_r2scan": {"lattice_angstrom": [[12.111, -0.312, -0.083], [-0.312, 12.288, -0.14], [-0.083, -0.14, 11.73]], "sites_fractional": [["O", 0.345, 0.5783, 0.471], ["O", 0.8692, 0.745, 0.7243], ["O", 0.8737, 0.8006, 0.9434], ["Si", 0.9942, 0.1009, 0.1249], ["O", 0.5146, 0.19, 0.0434], ["Zr", 0.5719, 0.912, 0.8309], ["Si", 0.5935, 0.2978, 0.0609], ["O", 0.2635, 0.6671, 0.2681], ["O", 0.4481, 0.748, 0.6138], ["O", 0.274, 0.1828, 0.1783], ["O", 0.5346, 0.2194, 0.6181], ["O", 0.2566, 0.2518, 0.9549], ["O", 0.2934, 0.8848, 0.2171], ["O", 0.8261, 0.7631, 0.3299], ["O", 0.5806, 0.571, 0.5077], ["Zr", 0.7799, 0.5988, 0.0333], ["Si", 0.0023, 0.0269, 0.7009], ["Zr", 0.2374, 0.0389, 0.5363], ["O", 0.0605, 0.3217, 0.3135], ["Zr", 0.3317, 0.0491, 0.2542], ["O", 0.9194, 0.6923, 0.1281], ["Si", 0.4223, 0.8415, 0.5282], ["Si", 0.928, 0.8129, 0.0702], ["Si", 0.9423, 0.8089, 0.8201], ["O", 0.2222, 0.4635, 0.3299], ["O", 0.2537, 0.1693, 0.6345], ["O", 0.4856, 0.0425, 0.1953], ["O", 0.418, 0.5257, 0.2583], ["Si", 0.4945, 0.0584, 0.0584], ["O", 0.0782, 0.8179, 0.2895], ["O", 0.0424, 0.1362, 0.7829], ["O", 0.0577, 0.3556, 0.8984], ["Si", 0.588, 0.6462, 0.83], ["O", 0.0657, 0.0088, 0.1836], ["O", 0.1837, 0.0096, 0.3663], ["O", 0.4123, 0.1668, 0.8054], ["Zr", 0.4557, 0.5814, 0.6083], ["O", 0.8734, 0.8963, 0.1554], ["Si", 0.2095, 0.2449, 0.0805], ["O", 0.476, 0.5865, 0.7829], ["O", 0.6871, 0.1095, 0.4798], ["Si", 0.5371, 0.4924, 0.2119], ["O", 0.6643, 0.6622, 0.7153], ["O", 0.0581, 0.7486, 0.8447], ["O", 0.705, 0.2726, 0.1337], ["Zr", 0.0888, 0.6887, 0.1926], ["Si", 0.3184, 0.5581, 0.3404], ["Si", 0.0696, 0.9515, 0.3098], ["Si", 0.6956, 0.2913, 0.8334], ["O", 0.9723, 0.9334, 0.7948], ["O", 0.1363, 0.6416, 0.0252], ["O", 0.2498, 0.8242, 0.9516], ["Zr", 0.8416, 0.0567, 0.4614], ["O", 0.8939, 0.0431, 0.6235], ["Si", 0.3146, 0.9381, 0.9113], ["Si", 0.8109, 0.357, 0.1552], ["O", 0.5337, 0.9058, 0.4836], ["O", 0.3671, 0.0127, 0.0194], ["O", 0.8512, 0.3472, 0.2861], ["O", 0.6638, 0.583, 0.9207], ["O", 0.4729, 0.4165, 0.6222], ["O", 0.6816, 0.8048, 0.1705], ["O", 0.4617, 0.7612, 0.2145], ["O", 0.6612, 0.3779, 0.5099], ["Si", 0.7428, 0.7005, 0.4177], ["Si", 0.5864, 0.725, 0.2257], ["O", 0.2257, 0.0136, 0.8515], ["O", 0.7687, 0.571, 0.4228], ["O", 0.701, 0.8763, 0.7279], ["O", 0.9173, 0.3421, 0.0699], ["O", 0.9172, 0.0855, 0.0121], ["Zr", 0.539, 0.0627, 0.505], ["O", 0.9693, 0.9764, 0.3889], ["Si", 0.1269, 0.4153, 0.2469], ["Zr", 0.248, 0.1644, 0.8042], ["O", 0.5351, 0.0281, 0.6837], ["O", 0.5948, 0.6059, 0.1594], ["O", 0.9149, 0.2048, 0.4407], ["O", 0.1028, 0.9924, 0.6209], ["O", 0.6105, 0.4522, 0.3155], ["O", 0.6654, 0.3649, 0.7269], ["O", 0.9301, 0.1617, 0.2252], ["Zr", 0.0271, 0.464, 0.0092], ["O", 0.7528, 0.7629, 0.5389], ["O", 0.4088, 0.9045, 0.8275], ["Si", 0.9391, 0.2587, 0.322], ["O", 0.0637, 0.8246, 0.0583], ["Si", 0.5815, 0.3504, 0.6177], ["O", 0.9048, 0.5426, 0.9507], ["O", 0.5806, 0.996, 0.9802], ["O", 0.358, 0.7979, 0.4115], ["O", 0.7724, 0.4791, 0.1359], ["O", 0.174, 0.3699, 0.1246], ["Si", 0.1344, 0.7582, 0.958], ["Si", 0.5223, 0.1486, 0.7375], ["Zr", 0.9601, 0.2158, 0.9115], ["Si", 0.658, 0.4903, 0.4404], ["O", 0.5246, 0.3948, 0.1188], ["Si", 0.3469, 0.7852, 0.2768], ["O", 0.6417, 0.3466, 0.9439], ["O", 0.6208, 0.7139, 0.3576], ["O", 0.3881, 0.0864, 0.4132], ["O", 0.632, 0.1727, 0.8145], ["O", 0.3411, 0.9314, 0.5815], ["O", 0.5738, 0.7644, 0.8899], ["Si", 0.7821, 0.8642, 0.2542], ["O", 0.8244, 0.2697, 0.8478], ["O", 0.0853, 0.1852, 0.0634], ["Si", 0.7434, 0.7646, 0.6762], ["O", 0.7532, 0.9644, 0.3314], ["O", 0.0569, 0.5184, 0.2004]]}, "run_times": ["r²SCAN and HSE06 on the channel's crystal in our DFT code (8 atoms): 44 s on 16 vCPUs (Intel Xeon).", "melt, quench and vibrations of the glass with PET-MAD, 6 runs (111 atoms): 1,100 to 2,789 s each on 4 vCPUs (AMD EPYC, Intel Xeon).", "r²SCAN relaxation of the glass in our DFT code, 6 runs (111 atoms): 137 to 367 s each on 16 vCPUs (AMD EPYC, Intel Xeon).", "levels of the glass in our DFT code, once with HSE06 and twice with dielectric-dependent PBE0, 6 runs (111 atoms): 236 to 490 s each on 16 vCPUs (AMD EPYC, Intel Xeon).", "melt and quench of the insulator on the channel with PET-MAD, 10 runs (236 atoms): 626 to 1,889 s each on 16 vCPUs (AMD EPYC, Intel Xeon).", "r²SCAN relaxation of the stack in our DFT code, 10 runs (236 atoms): 250 to 776 s each on 16 vCPUs (AMD EPYC, Intel Xeon)."]}